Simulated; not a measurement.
{"formula": "CdCl2", "space_group": "R-3m", "property": "relaxed structure and ground state", "method": {"name": "optB86b-vdW", "program": "VASP 6.6.1", "in_general": "The crystal is relaxed with density functional theory in VASP, a plane-wave PAW code, using optB86b-vdW, a nonlocal van der Waals functional, with spin. DFT starts from a learned potential's guess (PET-MAD or PET-OMat) where that lies near the starting structure, and from the starting structure too where the guess goes far. A few collinear magnetic orders are tried wherever a moment survives, and the relaxation keeps the starting symmetry unless such an order lowers it. All this is at 0 K, for perfectly ordered crystals, without zero-point energy, spin–orbit coupling or a Hubbard U. VASP gives the energies, forces and stresses, and our own optimiser moves the atoms and the cell, with the stress corrected for the finite cutoff."}, "structure": {"cell": {"a": 3.842, "c": 17.514}, "sites": [["Cd", "3a", 0, 0, 0], ["Cl", "6c", 0, 0, 0.2507]], "relaxed_in": "optB86b-vdW", "starting_structure": "a measured one from the Crystallography Open Database", "before_relaxation": {"space_group": "R-3m", "cell": {"a": 3.853, "c": 17.458}, "sites": [["Cd", "3a", 0, 0, 0], ["Cl", "6c", 0, 0, 0.25]]}}, "values": {"volume_Å3_per_atom": 24.88, "density_g_per_cm3": 4.08, "formation_energy_eV_per_atom": -1.276, "band_gap_eV": 3.38, "least_direct_gap_eV": 3.59, "magnetic_order": "none"}, "measured": ["Measured at an unlisted temperature: a = 3.853 Å and c = 17.458 Å (Zeitschrift für Kristallographie 74, 546, 1930; COD 1011332). Cells that old were often given in kX units, and so may be 0.2% too short. The relaxed volume is 0.2% smaller. In the measured cell, the relaxed fractional coordinates put every atom within 0.02 Å of its measured place."], "notes_on_the_results": {"notes": ["Relaxed CdCl₂: space group R-3m, 3 atoms in the primitive cell, 24.88 Å³ per atom, 4.08 g/cm³", "Neighbours: Cd has 6 Cl at 2.65 Å [CdCl₆ octahedron]. Cl has 3 Cd at 2.65 Å. The shortest Cd–Cd distance is 3.84 Å.", "The strongest bonds, judged by their lengths, form layers, and the shortest contact between those is Cl–Cl at 3.69 Å.", "Formation energy: −1.276 eV per atom, from hcp Cd (space group P6_3/mmc) and Cl₂ molecules.", "Magnetism: no moments survive from a start with parallel spins.", "Band gap (optB86b-vdW): 3.38 eV, indirect, from the zone-boundary point k = (0, 0.5, 1) to Γ. The least direct gap is 3.59 eV, at Γ. Here k is in the reciprocal axes of the conventional cell."]}, "run_times": {"this_calculation": ["VASP, optB86b-vdW single point (3 atoms, 64 k-points, spin-polarised, light settings): 19 s on 16 vCPUs (AMD EPYC).", "The learned potential PET-OMat, finite-difference Hessian to precondition DFT's relaxation, 2 runs (3 atoms): 8 to 10 s each on 4 vCPUs (Intel Xeon).", "VASP, optB86b-vdW relaxation, 2 runs (3 atoms): 50 s (256 k-points, 3 steps) and 75 s (64 k-points, 5 steps) on 16 vCPUs.", "VASP, optB86b-vdW single point with band energies (3 atoms, 196 k-points, bands at 107 k-points): 34 s on 16 vCPUs (Intel Xeon).", "Together these used 49 vCPU-minutes."]}}